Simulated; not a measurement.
{"formula": "K2Np(PO4)2", "space_group": "P-3", "property": "magnetic ordering temperature, exchange couplings and magnons", "method": {"name": "r²SCAN+U (U = 1 eV on Np) fit to collinear orders' energies, with a classical Monte Carlo", "program": "The DFT code and UppASD 6.0.2", "known_error": "Our tests had too few crystals with such spins to give its error."}, "notes": ["These values belong to the calculated collinear order, which may well not be the real one, and another order would have others.", "The couplings are from the energies of collinear orders, with the relaxed crystal held. 6 runs were made, in cells of up to 26 atoms. The k-meshes have 24 to 36 points.", "The Curie–Weiss temperature is much rougher than an ordering temperature, and can have the wrong sign where couplings compete.", "With the same couplings, quantum spins S would have mean-field and Curie–Weiss temperatures (S + 1)/S times as large as these classical ones.", "With a U the couplings and magnons may still be too strong. Classical spins order too low, which can hide that in the temperature.", "The remaining notes are on the crystal's structure and ground state.", "The ground state's moments on neptunium are the spins alone, without the orbital moments that spin–orbit coupling brings. The real moments on neptunium, and their order, may be quite different, or they may vanish.", "r²SCAN+U can choose the wrong magnetic order, or give one to a crystal that really has none."], "caution": "Some of these results are doubtful; see the notes after them.", "values": {"curie_temperature_K": null}, "structure": {"cell": {"a": 5.204, "c": 9.372}, "sites": [["K", "2d", "1/3", "2/3", 0.356], ["Np", "1a", 0, 0, 0], ["P", "2d", "1/3", "2/3", 0.7972], ["O", "2d", "1/3", "2/3", 0.6359], ["O", "6g", 0.0695, 0.3742, 0.8553]], "relaxed_in": "r²SCAN+U (U = 1 eV on Np)", "starting_structure": "a guess, made by putting other elements into another crystal's structure, and relaxing or resizing it with learned potentials"}, "ground_state": {"method": "r²SCAN+U", "program": "dft", "energy_above_hull_meV_per_atom": 0, "magnetic_order": "ferromagnetic", "kind_of_order_is_decided_in_this_method": false}, "notes_on_the_results": {"notes": ["Because of the f moments of Np, none of the figures below is given as a value.", "They are fitted to E = −Σ J e·e over pairs of unit vectors, so a positive J favours parallel spins. There are 2 couplings, out to 9.4 Å, which take in those of longer bonds. Of the couplings, 1 is too small to tell from none, and taken as none. The fit has no separate term for one bond within that reach, at 9.01 Å, so its coupling is either missing or taken in by others. The fit misses the energies by 0.00 meV per spin, where those energies span 0.31 meV per spin. The spins are Np 3.0 μB, by the orders' net moments. Spin–orbit coupling is left out, and the functional describes the f moments of Np badly, so what follows may be far from the truth.", "The chief couplings in meV, each with the first atom's number of such neighbours: Np–Np +0.08 (6 at 5.20 Å).", "All of one atom's couplings add up to: Np +0.46 meV.", "In the model this order is stable against every small turn, so no spiral, canting or other order lies lower.", "In a classical Monte Carlo (UppASD) it orders at 0.86 K, against 1.8 K in mean field. In one direction its order has next to no stiffness, since its layers or chains are hardly coupled or since couplings cancel, and a lone layer or chain of such spins never quite orders. So the Monte Carlo's figure is only an estimate: the temperature at which the order spreads across the finite sample that was simulated, or across one of its layers. Whether and where the real crystal orders would depend on its anisotropy and on quantum fluctuations, which are left out. The Curie–Weiss temperature is +1.8 K for these classical spins.", "Magnons, by UppASD's linear spin-wave theory without anisotropy: their band is 0.46 meV wide, and some spins twist almost freely, at least in one direction, so no stiffness is given for the long waves.", "The remaining notes are on the crystal's structure and ground state.", "The magnetic order is undecided, since the lowest states are too close to rank with confidence."]}, "run_times": {"this_property": ["r²SCAN+U single point, 6 runs (26 atoms, spin-polarised): from 21 s (24 k-points) to 44 s (36 k-points) on 16 vCPUs (Intel Xeon), summing to 3.0 min.", "UppASD, classical Heisenberg Monte Carlo temperature scan with the model's ground state and spin waves (1 spin and 3 couplings per cell, supercells of some thousands of spins): 24 s on 16 vCPUs (AMD EPYC).", "Together these used 54 vCPU-minutes."]}}